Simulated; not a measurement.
{"formula": "ScIn2AlO6", "space_group": "R3", "property": "relaxed structure and formation energy", "method": {"name": "r²SCAN", "program": "dft", "known_error": "On oxides and halides in our tests, it missed measured formation enthalpies by 0.07 eV per atom and volumes by 1% on average. Its competing phases and elements may have used any of our builds. Put on one zero, their energies agreed within 0.13 meV per atom in nine of ten, but about one magnetic run in fifty ended in another state."}, "notes": ["A learned potential took the relaxation's first steps, and DFT finished it. No distortion of lower symmetry was looked for, except any that an order of spins or orbitals brings, so the crystal may be unstable against one.", "The hull is built from a list of measured and predicted phases of these elements, in the same method. Most of those were relaxed by a learned potential and then loosely by DFT, which in a few left the potential's cell as it was.", "In our tests the cohesive energies of 22 transition metals missed by 0.4 eV per atom on average, and a compound carries its elements' errors in proportion.", "A label such as In1 counts that element's sites, in the structure's order.", "Our list of phases has no other structure of this formula, so none was compared.", "The gap in r²SCAN is typically 20 to 30% too narrow, by our tests."], "values": {"formation_energy_eV_per_atom": -2.653, "energy_above_hull_meV_per_atom": 64, "cohesive_energy_eV_per_atom": 5.6, "band_gap_eV": 3.27, "gap_is_direct": true, "least_direct_gap_eV": 3.27, "density_g_per_cm3": 5.88, "volume_Å3_per_atom": 11.23, "magnetic_order": "none", "dimensions_of_bonding": 3, "is_polar": true, "nearest_neighbours_Å": {"Al–O": 1.9, "Sc–O": 2.04, "In–O": 2.11}, "neighbours": {"Sc": "6 O (3 at 2.04 and 3 at 2.20 Å) [ScO₆ octahedron, angles 81 to 99°]", "In1": "6 O (3 at 2.11 and 3 at 2.26 Å) [InO₆ octahedron, angles 76 to 110°]", "In2": "6 O (3 at 2.12 and 3 at 2.28 Å) [InO₆ octahedron, angles 70 to 109°]", "Al": "6 O (3 at 1.90 and 3 at 1.98 Å) [AlO₆ octahedron, angles 82 to 97°]", "O1": "1 Al at 1.98 Å, 1 Sc at 2.04 Å and 2 In at 2.11 and 2.28 Å", "O2": "1 Al at 1.90 Å, 2 In at 2.12 and 2.26 Å and 1 Sc at 2.20 Å"}, "shortest_distances_of_other_pairs_Å": {"In–Al": 3.0, "Sc–In": 3.01, "Sc–Al": 3.79, "In–In": 3.79}, "lowest_mixture_of_other_formulas": [{"formula": "In2O3", "space_group": "Ia-3", "share_of_atoms": 0.5, "formation_energy_eV_per_atom": -1.851, "structure_is_from": "the Materials Project"}, {"formula": "Sc3AlO6", "space_group": "R-3", "share_of_atoms": 0.333, "formation_energy_eV_per_atom": -3.721, "structure_is_from": "Alexandria"}, {"formula": "Al2O3", "space_group": "R-3c", "share_of_atoms": 0.167, "formation_energy_eV_per_atom": -3.308, "structure_is_from": "the Materials Project"}], "energy_above_that_mixture_meV_per_atom": 64}, "structure": {"cell": {"a": 5.272, "c": 13.995}, "sites": [["Sc", "3a", 0, 0, 0], ["In", "3a", 0, 0, 0.2148], ["In", "3a", 0, 0, 0.7201], ["Al", "3a", 0, 0, 0.5057], ["O", "9b", 0.0264, 0.7275, 0.5977], ["O", "9b", 0.0462, 0.3337, 0.1044]], "relaxed_in": "r²SCAN", "before_relaxation": {"source": "a calculated one from the Alexandria database", "space_group": "R3", "cell": {"a": 5.328, "c": 14.169}, "sites": [["Sc", "3a", 0, 0, 0], ["In", "3a", 0, 0, 0.2149], ["In", "3a", 0, 0, 0.7205], ["Al", "3a", 0, 0, 0.5059], ["O", "9b", 0.0281, 0.7283, 0.5976], ["O", "9b", 0.0475, 0.3342, 0.1044]]}}, "notes_on_the_results": {"notes": ["Through its 6 O, Sc shares a face with 1 In, edges with 3 In, and corners with 3 In and 6 Al. Through its 6 O, In1 shares a face with 1 Sc, edges with 3 Al, and corners with 3 Sc and 6 In (In–O–In 120 to 124°). Through its 6 O, In2 shares a face with 1 Al, edges with 3 Sc, and corners with 6 In (In–O–In 120 to 124°) and 3 Al. Through its 6 O, Al shares a face with 1 In, edges with 3 In, and corners with 6 Sc and 3 In.", "The formation energy is relative to hcp Sc (ferromagnetic in r²SCAN, unlike the real metal; the moments lower that metal by about 40 meV per Sc atom), tetragonal In, fcc Al and O₂ molecules.", "No moments survive from a start with parallel spins.", "The band gap is direct, at Γ."]}, "run_times": {"relaxation_and_ground_state": ["The learned potential PET-MAD, first guess at the structure, which DFT may not use (10 atoms): 13 s on 4 vCPUs (AMD EPYC).", "r²SCAN single point, 2 runs (10 atoms): 11 s (98 k-points, spin-polarised) and 13 s (7×7×7 k-mesh) on 4 vCPUs (AMD EPYC).", "r²SCAN relaxation (10 atoms, 98 k-points, 4 steps): 11 s on 4 vCPUs (AMD EPYC).", "r²SCAN single point with band energies, 3 runs (10 atoms, 98 k-points): from 6 s (bands at 7 k-points) to 13 s (bands at 90 k-points) on 4 vCPUs (AMD EPYC), summing to 27 s.", "Together these used 5.0 vCPU-minutes."]}}